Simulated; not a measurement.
{"formula": "Co3Rh", "space_group": "Pm-3m", "property": "magnetic ground state among collinear orders", "method": {"name": "r²SCAN", "program": "dft", "known_error": "On metals of V to Ni other than oxides and halides in our tests, it told rightly whether a magnet has a net moment or is an antiferromagnet in 82 of 96, made strong magnets' net moments 14% too large on average, and gave moments to 13 of 22 that have no magnetic order. Its competing phases and elements may have used one too. Put on one zero, their energies agreed within 0.13 meV per atom in nine of ten, but about one magnetic run in fifty ended in another state."}, "notes": ["The moments are spins alone, and a site's is that within a sphere whose radius is about 0.4 of its atom's shortest bond.", "Moments that are too large can reverse the polarisation's sign, as they do in iron.", "r²SCAN puts the magnetic metals Cr, Fe and Co too low in energy beside many of their compounds, so one that has been made can seem unstable, most of all where that element is among its competing phases.", "In our tests r²SCAN made most magnetic metals' net moments too large, a few by over half. A weak moment can be several times too large, and even a large one may not be real."], "caution": "Some of these results are doubtful; see the notes after them.", "structure": {"cell": {"a": 3.623}, "sites": [["Co", "3c", 0, 0.5, 0.5], ["Rh", "1a", 0, 0, 0]], "relaxed_in": "r²SCAN", "starting_structure": "a calculated one from the Open Quantum Materials Database"}, "values": {"magnetic_order": "ferromagnetic", "kind_of_order_is_decided_in_this_method": true, "net_moment_μB_per_formula_unit": 6.88, "magnetisation_T": 1.69, "site_moments_μB": {"Co": 2.12, "Rh": 0.87}, "spin_polarisation_at_fermi_level_percent": -61, "list_of_orders": [{"order": "parallel spins", "energy_meV_per_magnetic_atom": 0}, {"order": "spins opposed in 1/4 of the Co–Co pairs at 2.56 Å and half at 3.62 Å (0.5 μB on Rh)", "energy_meV_per_magnetic_atom": 183}, {"order": "spins opposed in 1/3 of the Co–Co pairs at 2.56 Å and 1/3 at 3.62 Å (0.2 μB on Rh)", "energy_meV_per_magnetic_atom": 218}, {"order": "spins opposed in 2/3 of the Co–Co pairs at 2.56 Å and none at 3.62 Å (0.6 μB on Rh)", "energy_meV_per_magnetic_atom": 242}]}, "ground_state": {"method": "r²SCAN", "program": "dft", "energy_above_hull_meV_per_atom": 18}, "notes_on_the_results": {"notes": ["By their coarse meshes of k-points, the list's energies can be several meV off.", "The polarisation is averaged over about 0.1 eV, and is negative since it favours the minority spin.", "This is the lowest state found from 11 collinear starts. The list's distances and energies, per Co, are from rougher runs with fewer k-points, on the structure relaxed from parallel spins. With the two compared states relaxed and with the full k-points, the best other state of short period lies 191 meV per Co higher. An order that turns over less often, as with two layers up and two down, lies closer to parallel spins, at +158 meV per Co with the full k-points, but isn't counted as the best other state. The list leaves out further states, from +277 up.", "The ground state leaves out spin–orbit coupling, which is strong on Rh, and can change or remove the moments, and with them the order and any gap."]}}